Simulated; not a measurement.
{"formula": "BiAlV2O8", "space_group": "P-3m1", "property": "Bader charges", "method": {"name": "r²SCAN, with Bader's analysis of the density", "program": "our DFT code", "known_error": "In our tests on over 100 crystals, our DFT code's and VASP's mean charges of an element differed by 0.01 e in the median, and by about 0.3 e at most, in perchlorates, where our DFT code's match a calculation with all the electrons."}, "notes": ["Sites are numbered by element in the order of the structure's list, and are given only where an element's atoms differ by 0.05 e or more.", "A Bader charge is not an oxidation state: in a salt it's usually smaller, and in an alloy it also counts how the atoms share the space.", "Our own script averages the atoms' charges, and gives any maximum of the density on a bond between two like atoms of a non-metal or metalloid to those atoms.", "The values leave out spin–orbit coupling.", "The remaining notes are on the crystal's structure and ground state.", "With spin–orbit coupling a gap in r²SCAN is usually too narrow, so it needn't be nearer the real one than the gap without."], "values": {"mean_charges_e": {"Bi": 2.1, "Al": 2.61, "V": 2.28, "O": -1.16}, "charges_of_unlike_sites_e": {"O1": -0.94, "O2": -1.23}, "mean_basin_volumes_Å3": {"Bi": 17.4, "Al": 3.2, "V": 7.6, "O": 15.3}}, "structure": {"cell": {"a": 5.452, "c": 6.202}, "sites": [["Bi", "1a", 0, 0, 0], ["Al", "1b", 0, 0, 0.5], ["V", "2d", "1/3", "2/3", 0.232], ["O", "2d", "1/3", "2/3", 0.969], ["O", "6i", 0.1564, 0.8436, 0.3095]], "relaxed_in": "r²SCAN", "starting_structure": "a calculated one from the Alexandria database"}, "ground_state": {"method": "r²SCAN", "program": "our DFT code", "energy_above_hull_meV_per_atom": 74, "magnetic_order": "none"}, "notes_on_the_results": {"notes": ["The remaining notes are on the crystal's structure and ground state.", "Without spin–orbit coupling, a wide gap in r²SCAN of an oxide of Bi is typically within about 10% of the measured edge of absorption."]}, "run_times": {"this_property": ["Our DFT code, r²SCAN single point with Bader charges (12 atoms, 288 k-points): 13 s on 4 vCPUs (AMD EPYC)."]}}